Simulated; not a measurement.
{"series": "Decomposition of WO(L)2 in the gas", "what_changes": "the ligand L", "about": "These values are gathered from the members' own records, and the series may have further members that aren't given here. A pair of members is compared in the methods that have both. The methods disagree on it if two put it in opposite orders, each by more than any stated margin, and it's otherwise too close to tell if one is within that margin. Signs are counted likewise. A percentage is null where the mean size is within the margin. Agreement between methods doesn't show that they're right.", "quantities": [{"quantity": "log10 of the forward rate per second of the first step of decomposition, or of a ceiling on it, at 300 °C", "methods_and_checks": ["Single points in Gaussian bases in the DFT code, on PBE0-D3(BJ) structures, for the single steps that a search with the learned potential OrbMol-v2 found likeliest. Saddles have transition-state theory's rates, and bonds that break without one a ceiling, from rejoining at every collision. The rates are for 10 Pa of the vapour in 100 Pa of N2, and are forward ones alone, so less is lost where the products rejoin. Surfaces, chains and routes of several steps aren't counted, and can be far faster. Against 5 measured rates of silanes' and aluminium alkyls' eliminations at high pressure, the rates were off by a mean factor of 18.1 in ωB97M-V, 19.8 in PBE0-D3(BJ) and 86.0 in r²SCAN-D4. As free-energy barriers, in ωB97M-V, 8 differences between them of over 0.2 eV (0.68 on average) were 29% off, and 100% had the right sign. So ωB97M-V missed our pass mark (tenfold, with differences under 50% off and 85% right in sign). No transition metal's rate was checked, nor the slowing at low pressure."], "members": [{"member": "WOBr2", "note": "In ωB97M-V at 300 °C the fastest is WOBr2 → WOBr + Br, which has only a ceiling. It's for single molecules, with no oligomer counted. Its own record has doubts.", "ωB97M-V": -21.2, "PBE0-D3(BJ)": -21.7, "r²SCAN-D4": -22.4, "ωB97M(2)": -22.1, "CCSD(T)": -21.5}, {"member": "WOCl2", "note": "In ωB97M-V at 300 °C the fastest is WOCl2 → WOCl + Cl, which has only a ceiling. It's for single molecules, with no oligomer counted. Its own record has doubts.", "ωB97M-V": -27.3, "PBE0-D3(BJ)": -27.1, "r²SCAN-D4": -27.8, "ωB97M(2)": -27.1, "CCSD(T)": -26.4}, {"member": "WOF2", "note": "In ωB97M-V at 300 °C the fastest is WOF2 → WOF + F, which has only a ceiling. It's for single molecules, with no oligomer counted. Its own record has doubts.", "ωB97M-V": -39.3, "PBE0-D3(BJ)": -37.0, "r²SCAN-D4": -39.3, "ωB97M(2)": -39.4, "CCSD(T)": -39.1}, {"member": "WOI2", "note": "In ωB97M-V at 300 °C the fastest is WOI2 → WOI + I, which has only a ceiling. It's for single molecules, with no oligomer counted.", "ωB97M-V": -15.1, "PBE0-D3(BJ)": -16.0, "r²SCAN-D4": -16.2, "ωB97M(2)": -16.5, "CCSD(T)": -15.9}], "agreement": {"margin": 0.5, "all methods": {"on_each_member's_sign": {"agree": 4, "disagree": 0}, "on_each_pair's_order": {"agree": 6, "disagree": 0}}, "PBE0-D3(BJ) against ωB97M-V": {"on_each_member's_sign": {"agree": 4, "disagree": 0}, "on_each_pair's_order": {"agree": 6, "disagree": 0}, "mean_difference": 0.275, "mean_absolute_difference_as_percent_of_the_mean_size": 3.8, "mean_absolute_difference_in_changes_between_members_as_percent_of_their_mean_size": 13.1}, "r²SCAN-D4 against ωB97M-V": {"on_each_member's_sign": {"agree": 4, "disagree": 0}, "on_each_pair's_order": {"agree": 6, "disagree": 0}, "mean_difference": -0.7, "mean_absolute_difference_as_percent_of_the_mean_size": 2.7, "mean_absolute_difference_in_changes_between_members_as_percent_of_their_mean_size": 5.3}, "ωB97M(2) against ωB97M-V": {"on_each_member's_sign": {"agree": 4, "disagree": 0}, "on_each_pair's_order": {"agree": 6, "disagree": 0}, "mean_difference": -0.55, "mean_absolute_difference_as_percent_of_the_mean_size": 2.5, "mean_absolute_difference_in_changes_between_members_as_percent_of_their_mean_size": 7.1}, "CCSD(T) against ωB97M-V": {"on_each_member's_sign": {"agree": 4, "disagree": 0}, "on_each_pair's_order": {"agree": 6, "disagree": 0}, "mean_difference": 0.0, "mean_absolute_difference_as_percent_of_the_mean_size": 2.1, "mean_absolute_difference_in_changes_between_members_as_percent_of_their_mean_size": 7.1}}}]}